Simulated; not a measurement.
{"material": "HfS₂ on PbFI", "family": "stacked monolayers of unlike semiconductors", "design": {"first": "PbFI", "second": "HfS2"}, "what": "The band offsets of one monolayer on another. The barrier for an electron is the second sheet's conduction edge less the first's, and for a hole the first's valence edge less the second's. Where a sheet's two faces are of different elements, the one named last faces the other sheet. A polar sheet's free structure may be given either way up. No sheet's stability was tested. Structures are Cartesian, in Å.", "method": "Each free sheet is relaxed in r²SCAN+rVV10 within its structure type, after a rough relaxation in PBEsol. Its band edges against the vacuum are HSE06's, with r²SCAN's shift by spin–orbit coupling. A slightly strained common cell, relaxed in r²SCAN+rVV10, adds the dipole that joining makes. It stands for a twisted or incommensurate stack, on which the spacing and binding depend. The sheets' mixing of states and screening of each other are left out, as are excitons, and an alloy is one ordered cell. All is in VASP, without spin polarisation.", "check_against_measurements": {"summary": "No barrier for electrons was scored against a measurement in this family. Five between dichalcogenides of Mo, W or Pt were missed by 0.07 eV on average (Baranowski 2017, Li 2021, Catanzaro 2023, Zhao 2024, Zhang 2025). The one that was found for another sheet, from MoS₂ into BN, is converted from two measurements for holes that disagree (Xing 2020, Huberich 2026), and the calculation is 1.3 eV under their mean. The barrier for holes failed its check, mostly through doubtful measurements that it missed by up to 2.8 eV, as from WSe₂ into SnS₂ (Zribi 2019). It was 0.4 to 0.5 eV too small into BN from three dichalcogenides (Ulstrup 2019, Sushko 2020, Magorrian 2022), and 0.4 too large from MoSe₂ into PbI₂ (Xiao 2020). From WS₂ into GaS it is 0.97 eV, against 0.58 for stoichiometric GaS and 0.92 for a sulphur-poor film (Lu 2021). The least change below is a guess from those misses. No binding energy was checked.", "properties": {"barrier for electrons": {"bar": "unchecked", "least_change_taken_as_resolved": "0.6 eV"}}, "failed": {"barrier for holes": "an error in a change of 1.12 eV, against a bar of 0.35 and 1.07 for predicting no change, mostly through three doubtful measurements among nine"}}, "caution": "Some of these results are doubtful; see the notes after them.", "first": {"name": "PbFI", "formula": "PbIF", "structure_type": "square, like PbFCl", "edges_against_the_facing_vacuum_eV": {"r2SCAN": {"valence": -6.856, "conduction": -4.096}, "HSE06": {"valence": -7.173, "conduction": -3.957}, "HSE06_with_spin_orbit_shift": {"valence": -6.892, "conduction": -4.119}}, "edges_in_this_cell's_zone": ["0.31 Å⁻¹ from Γ", "Γ"], "gap_eV": 2.774, "least_direct_gap_eV": 3.157, "vacuum_rise_from_far_to_facing_side_eV": 0.0, "before_relaxing": {"symbols": ["I", "Pb", "F", "F", "Pb", "I"], "cell": [[3.944, 0.0, 0.0], [0.0, 3.944, 0.0], [0.0, 0.0, 20.2392]], "positions": [[0.0, 1.972, 7.0], [1.972, 0.0, 8.89], [0.0, 0.0, 10.1196], [1.972, 1.972, 10.1196], [0.0, 1.972, 11.3492], [1.972, 0.0, 13.2392]]}, "relaxed": {"symbols": ["I", "Pb", "F", "F", "Pb", "I"], "cell": [[4.173174, 0.0, 0.0], [0.0, 4.173174, 0.0], [0.0, 0.0, 20.123695]], "positions": [[0.0, 2.086587, 7.0], [2.086587, 0.0, 8.608933], [0.0, 0.0, 10.061847], [2.086587, 2.086587, 10.061847], [0.0, 2.086587, 11.514761], [2.086587, 0.0, 13.123695]]}}, "second": {"name": "HfS2", "formula": "HfS2", "structure_type": "octahedra, like CdI₂", "edges_against_the_facing_vacuum_eV": {"r2SCAN": {"valence": -6.692, "conduction": -5.065}, "HSE06": {"valence": -6.999, "conduction": -4.911}, "HSE06_with_spin_orbit_shift": {"valence": -6.925, "conduction": -4.918}}, "edges_in_this_cell's_zone": ["Γ", "M"], "gap_eV": 2.007, "least_direct_gap_eV": 2.883, "vacuum_rise_from_far_to_facing_side_eV": 0.0, "before_relaxing": {"symbols": ["S", "Hf", "S"], "cell": [[3.6465, 0.0, 0.0], [-1.82325, 3.157962, 0.0], [0.0, 0.0, 16.877623]], "positions": [[-0.0, 2.105308, 7.0], [0.0, 0.0, 8.438812], [1.82325, 1.052654, 9.877623]]}, "relaxed": {"symbols": ["S", "Hf", "S"], "cell": [[3.628752, 0.0, 0.0], [-1.814376, 3.142591, 0.0], [0.0, 0.0, 16.875097]], "positions": [[-0.0, 2.095061, 7.0], [-0.0, 0.0, 8.437548], [1.814376, 1.04753, 9.875097]]}}, "alignment": "type I, with both carriers lowest in HfS₂", "barriers_from_first_into_second_eV": {"electron": -0.721, "hole": -0.046}, "stack": {"principal_strains": [[0.0052, -0.0138], [0.0144, -0.0051]], "spacing_A": 3.532, "rigid_binding_meV_per_A2": 11.42, "rise_of_second_sheet_by_the_dipole_eV": 0.078, "before_relaxing": {"symbols": ["I", "Pb", "F", "F", "Pb", "I", "I", "Pb", "F", "F", "Pb", "I", "I", "Pb", "F", "F", "Pb", "I", "I", "Pb", "F", "F", "Pb", "I", "I", "Pb", "F", "F", "Pb", "I", "I", "Pb", "F", "F", "Pb", "I", "I", "Pb", "F", "F", "Pb", "I", "I", "Pb", "F", "F", "Pb", "I", "I", "Pb", "F", "F", "Pb", "I", "I", "Pb", "F", "F", "Pb", "I", "S", "Hf", "S", "S", "Hf", "S", "S", "Hf", "S", "S", "Hf", "S", "S", "Hf", "S", "S", "Hf", "S", "S", "Hf", "S", "S", "Hf", "S", "S", "Hf", "S", "S", "Hf", "S", "S", "Hf", "S", "S", "Hf", "S", "S", "Hf", "S", "S", "Hf", "S", "S", "Hf", "S"], "cell": [[13.140314, 0.0, 0.0], [0.250523, 13.137926, 0.0], [0.0, 0.0, 26.535792]], "positions": [[6.126086, 11.167237, 7.0], [3.472971, 9.853445, 8.608933], [4.167565, 11.824133, 10.061847], [5.431492, 9.196548, 10.061847], [6.126086, 11.167237, 11.514761], [3.472971, 9.853445, 13.123695], [10.043128, 9.853445, 7.0], [7.390013, 8.539652, 8.608933], [8.084607, 10.510341, 10.061847], [9.348534, 7.882756, 10.061847], [10.043128, 9.853445, 11.514761], [7.390013, 8.539652, 13.123695], [0.819856, 8.539652, 7.0], [11.307055, 7.225859, 8.608933], [12.001649, 9.196548, 10.061847], [0.125261, 6.568963, 10.061847], [0.819856, 8.539652, 11.514761], [11.307055, 7.225859, 13.123695], [4.736898, 7.225859, 7.0], [2.083782, 5.912067, 8.608933], [2.778377, 7.882756, 10.061847], [4.042303, 5.25517, 10.061847], [4.736898, 7.225859, 11.514761], [2.083782, 5.912067, 13.123695], [8.65394, 5.912067, 7.0], [6.000824, 4.598274, 8.608933], [6.695419, 6.568963, 10.061847], [7.959345, 3.941378, 10.061847], [8.65394, 5.912067, 11.514761], [6.000824, 4.598274, 13.123695], [12.570982, 4.598274, 7.0], [9.917866, 3.284482, 8.608933], [10.612461, 5.25517, 10.061847], [11.876387, 2.627585, 10.061847], [12.570982, 4.598274, 11.514761], [9.917866, 3.284482, 13.123695], [3.347709, 3.284482, 7.0], [0.694594, 1.970689, 8.608933], [1.389188, 3.941378, 10.061847], [2.653115, 1.313793, 10.061847], [3.347709, 3.284482, 11.514761], [0.694594, 1.970689, 13.123695], [7.264751, 1.970689, 7.0], [4.611636, 0.656896, 8.608933], [5.30623, 2.627585, 10.061847], [6.570157, 0.0, 10.061847], [7.264751, 1.970689, 11.514761], [4.611636, 0.656896, 13.123695], [11.181793, 0.656896, 7.0], [8.779201, 12.48103, 8.608933], [9.223272, 1.313793, 10.061847], [10.737722, 11.824133, 10.061847], [11.181793, 0.656896, 11.514761], [8.779201, 12.48103, 13.123695], [2.209044, 12.48103, 7.0], [12.696243, 11.167237, 8.608933], [0.0, 0.0, 10.061847], [1.51445, 10.510341, 10.061847], [2.209044, 12.48103, 11.514761], [12.696243, 11.167237, 13.123695], [11.270139, 8.344709, 19.535792], [12.75801, 9.804479, 18.098244], [10.725096, 10.388387, 16.660695], [10.327312, 4.841262, 19.535792], [11.815183, 6.301032, 18.098244], [9.782269, 6.88494, 16.660695], [9.384485, 1.337815, 19.535792], [10.872356, 2.797585, 18.098244], [8.839442, 3.381493, 16.660695], [8.692181, 10.972294, 19.535792], [10.180052, 12.432064, 18.098244], [8.147138, 13.015972, 16.660695], [7.749354, 7.468848, 19.535792], [9.237225, 8.928617, 18.098244], [7.20431, 9.512525, 16.660695], [6.806527, 3.965401, 19.535792], [8.294398, 5.42517, 18.098244], [6.261483, 6.009078, 16.660695], [5.8637, 0.461954, 19.535792], [7.351571, 1.921723, 18.098244], [5.318656, 2.505632, 16.660695], [5.171395, 10.096433, 19.535792], [6.659266, 11.556203, 18.098244], [4.626352, 12.140111, 16.660695], [4.228568, 6.592986, 19.535792], [5.716439, 8.052756, 18.098244], [3.683525, 8.636664, 16.660695], [3.285741, 3.089539, 19.535792], [4.773612, 4.549309, 18.098244], [2.740698, 5.133217, 16.660695], [2.593437, 12.724018, 19.535792], [3.830785, 1.045862, 18.098244], [1.797871, 1.62977, 16.660695], [1.65061, 9.220571, 19.535792], [3.138481, 10.680341, 18.098244], [1.105567, 11.264249, 16.660695], [0.707783, 5.717124, 19.535792], [2.195654, 7.176894, 18.098244], [13.303054, 7.760802, 16.660695], [12.90527, 2.213677, 19.535792], [1.252827, 3.673447, 18.098244], [12.360227, 4.257355, 16.660695], [12.212966, 11.848156, 19.535792], [0.31, 0.17, 18.098244], [11.4174, 0.753908, 16.660695]]}, "relaxed": {"symbols": ["I", "Pb", "F", "F", "Pb", "I", "I", "Pb", "F", "F", "Pb", "I", "I", "Pb", "F", "F", "Pb", "I", "I", "Pb", "F", "F", "Pb", "I", "I", "Pb", "F", "F", "Pb", "I", "I", "Pb", "F", "F", "Pb", "I", "I", "Pb", "F", "F", "Pb", "I", "I", "Pb", "F", "F", "Pb", "I", "I", "Pb", "F", "F", "Pb", "I", "I", "Pb", "F", "F", "Pb", "I", "S", "Hf", "S", "S", "Hf", "S", "S", "Hf", "S", "S", "Hf", "S", "S", "Hf", "S", "S", "Hf", "S", "S", "Hf", "S", "S", "Hf", "S", "S", "Hf", "S", "S", "Hf", "S", "S", "Hf", "S", "S", "Hf", "S", "S", "Hf", "S", "S", "Hf", "S", "S", "Hf", "S"], "cell": [[13.140314, 0.0, 0.0], [0.250523, 13.137926, 0.0], [0.0, 0.0, 26.523376]], "positions": [[6.12617, 11.16738, 7.000056], [3.472773, 9.853565, 8.61076], [4.168068, 11.82434, 10.066098], [5.43151, 9.196623, 10.069888], [6.125709, 11.167735, 11.521904], [3.472329, 9.858691, 13.129979], [10.043174, 9.853595, 7.000024], [7.390414, 8.539703, 8.610804], [8.084249, 10.510339, 10.065897], [9.348602, 7.882451, 10.068972], [10.044359, 9.854113, 11.522892], [7.391126, 8.533449, 13.127323], [0.820035, 8.539782, 7.000006], [11.30725, 7.22595, 8.611162], [12.001697, 9.196735, 10.065982], [13.265671, 6.569422, 10.068779], [0.818965, 8.538876, 11.523017], [11.309209, 7.226917, 13.132263], [4.737046, 7.226018, 7.000054], [2.083506, 5.912263, 8.611033], [2.778969, 7.882934, 10.065946], [4.042537, 5.255349, 10.069726], [4.737051, 7.225908, 11.521935], [2.080465, 5.916642, 13.127358], [8.653977, 5.91222, 7.000034], [6.001069, 4.598341, 8.610727], [6.695045, 6.568873, 10.066142], [7.959177, 3.941157, 10.069385], [8.654554, 5.912939, 11.522529], [6.000767, 4.594548, 13.132383], [12.571129, 4.598415, 7.0], [9.918126, 3.284524, 8.61113], [10.612533, 5.255435, 10.065931], [11.876547, 2.627742, 10.068766], [12.570512, 4.59801, 11.52308], [9.922792, 3.284131, 13.127702], [3.347893, 3.284627, 7.000044], [0.694399, 1.97081, 8.611115], [1.389503, 3.94141, 10.066009], [2.653423, 1.314211, 10.069425], [3.348083, 3.284114, 11.522236], [0.689836, 1.972613, 13.129307], [7.264791, 1.970828, 7.000049], [4.611619, 0.656998, 8.610649], [5.306282, 2.62762, 10.066099], [6.569958, -5.5e-05, 10.069615], [7.264532, 1.971525, 11.522107], [4.611933, 0.65857, 13.133531], [11.181894, 0.657039, 7.000007], [8.779604, 12.481118, 8.610984], [9.223173, 1.313991, 10.065982], [10.737867, 11.823944, 10.068774], [11.18248, 0.657179, 11.522984], [8.783085, 12.476972, 13.124682], [2.209231, 12.481158, 7.000027], [12.69622, 11.167405, 8.611097], [6.4e-05, 6.7e-05, 10.065987], [1.514627, 10.510905, 10.069161], [2.208759, 12.480313, 11.522722], [12.693749, 11.167972, 13.132747], [11.265924, 8.339666, 19.520344], [12.758956, 9.80488, 18.090436], [10.728318, 10.391947, 16.654267], [10.323779, 4.836843, 19.521831], [11.815432, 6.301446, 18.090713], [9.783977, 6.887503, 16.659782], [9.381155, 1.333512, 19.520708], [10.871744, 2.798004, 18.091065], [8.840198, 3.387181, 16.667868], [8.688749, 10.967405, 19.52155], [10.178816, 12.431744, 18.091048], [8.148658, 13.022419, 16.671054], [7.744963, 7.464721, 19.523321], [9.235776, 8.927963, 18.090805], [7.20799, 9.519196, 16.667828], [6.800684, 3.961939, 19.521864], [8.29295, 5.425043, 18.090925], [6.266107, 6.017564, 16.662367], [5.85728, 0.457486, 19.522535], [7.350512, 1.921825, 18.091333], [5.322866, 2.510272, 16.658198], [5.165865, 10.092282, 19.523376], [6.659007, 11.556641, 18.091766], [4.630292, 12.140419, 16.659322], [4.223892, 6.588382, 19.521828], [5.716645, 8.053484, 18.09219], [3.688353, 8.63798, 16.665055], [3.281621, 3.083928, 19.521984], [4.774127, 4.549589, 18.092426], [2.747503, 5.133777, 16.668217], [2.588778, 12.719039, 19.522806], [3.831777, 1.04599, 18.092368], [1.805432, 1.631351, 16.665735], [1.6452, 9.216051, 19.520794], [3.139787, 10.680603, 18.092207], [1.112074, 11.269772, 16.660794], [0.701931, 5.711842, 19.520781], [2.197259, 7.176636, 18.091635], [0.167898, 7.76526, 16.65529], [12.899834, 2.20928, 19.521637], [1.254787, 3.673095, 18.090703], [12.364837, 4.260769, 16.651293], [12.207953, 11.843777, 19.520071], [0.31167, 0.170291, 18.09033], [11.421217, 0.75898, 16.65197]]}}, "notes_on_the_results": {"warnings": ["One barrier is too near zero for this method to settle the type of alignment."]}, "run_times": ["r²SCAN+rVV10 relaxation of a free sheet in VASP, on 8×8 k-points (6 atoms): 1,431 s on 16 vCPUs (AMD EPYC).", "r²SCAN and HSE06 bands of a free sheet in VASP, on 12×12 k-points (6 atoms): 859 s on 16 vCPUs (AMD EPYC).", "r²SCAN bands of a free sheet with spin–orbit coupling in VASP, on 24×24 k-points (6 atoms): 965 s on 16 vCPUs (AMD EPYC).", "r²SCAN+rVV10 relaxation of a free sheet in VASP, on 9×9 k-points (3 atoms): 265 s on 16 vCPUs (Intel Xeon).", "r²SCAN and HSE06 bands of a free sheet in VASP, on 18×18 k-points (3 atoms): 206 s on 16 vCPUs (Intel Xeon).", "r²SCAN bands of a free sheet with spin–orbit coupling in VASP, on 36×36 k-points (3 atoms): 525 s on 16 vCPUs (AMD EPYC).", "r²SCAN+rVV10 search for the stack's spacing in VASP, on 2×2 k-points (105 atoms): 1,037 s on 60 vCPUs (Intel Xeon).", "r²SCAN+rVV10 relaxation of the stack in VASP, on 2×2 k-points (105 atoms): 3,175 s on 60 vCPUs (AMD EPYC).", "r²SCAN+rVV10 energy and dipole of the stack in VASP, on 2×2 k-points (105 atoms): 1,568 s on 60 vCPUs (Intel Xeon).", "r²SCAN+rVV10 energy and dipole of the stack's lower sheet in VASP, on 2×2 k-points (60 atoms): 1,127 s on 60 vCPUs (AMD EPYC).", "r²SCAN+rVV10 energy and dipole of the stack's upper sheet in VASP, on 2×2 k-points (45 atoms): 959 s on 60 vCPUs (AMD EPYC)."]}